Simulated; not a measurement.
{"formula": "YSi", "space_group": "P2_1/m", "property": "Bader charges", "method": {"name": "r²SCAN, with Bader's analysis of the density", "program": "our DFT code", "known_error": "In our tests on over 100 crystals, our DFT code's and VASP's mean charges of an element differed by 0.01 e in the median, and by about 0.3 e at most, in perchlorates, where our DFT code's match a calculation with all the electrons."}, "notes": ["A Bader charge is not an oxidation state: in a salt it's usually smaller, and in an alloy it also counts how the atoms share the space.", "Our own script averages the atoms' charges, and gives any maximum of the density on a bond between two like atoms of a non-metal or metalloid to those atoms.", "Electrons between the atoms, as in an electride, count as an atom's unless the density has a maximum there."], "values": {"mean_charges_e": {"Y": 1.51, "Si": -1.51}, "mean_basin_volumes_Å3": {"Y": 16.8, "Si": 26.6}}, "structure": {"cell": {"a": 5.7, "b": 3.843, "c": 39.734, "beta": 93.57}, "sites": [["Y", "2e", 0.0114, 0.25, 0.086], ["Y", "2e", 0.0632, 0.25, 0.586], ["Y", "2e", 0.1482, 0.25, 0.7859], ["Y", "2e", 0.2529, 0.25, 0.9859], ["Y", "2e", 0.3216, 0.25, 0.1859], ["Y", "2e", 0.4241, 0.25, 0.3859], ["Y", "2e", 0.4764, 0.25, 0.886], ["Y", "2e", 0.6499, 0.25, 0.286], ["Y", "2e", 0.735, 0.25, 0.4859], ["Y", "2e", 0.8374, 0.25, 0.6859], ["Si", "2e", 0.1254, 0.25, 0.2576], ["Si", "2e", 0.2098, 0.25, 0.4575], ["Si", "2e", 0.3378, 0.25, 0.6575], ["Si", "2e", 0.5114, 0.25, 0.0575], ["Si", "2e", 0.5387, 0.25, 0.5575], ["Si", "2e", 0.6231, 0.25, 0.7575], ["Si", "2e", 0.7533, 0.25, 0.9576], ["Si", "2e", 0.7966, 0.25, 0.1576], ["Si", "2e", 0.9246, 0.25, 0.3575], ["Si", "2e", 0.9517, 0.25, 0.8575]], "relaxed_in": "r²SCAN", "starting_structure": "a calculated one from the Open Quantum Materials Database"}, "ground_state": {"method": "r²SCAN", "program": "our DFT code", "energy_above_hull_meV_per_atom": 0, "magnetic_order": "none"}, "run_times": {"this_property": ["Our DFT code, r²SCAN single point with Bader charges (40 atoms, 98 k-points): 55 s on 16 vCPUs (AMD EPYC)."]}}